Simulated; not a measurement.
{"material": "amorphous SiO₂/largely crystalline HfO₂ with an oxide layer of Y, at 3.6×10¹⁴ cations/cm²", "family": "thinner and thicker dipole layers between amorphous silica and largely crystalline hafnia", "design": {"dopant": "Y", "codopant": null, "share": 50, "cations": 4}, "added_cations_1e14_per_cm2": {"Y": 3.63}, "method": "Learned potentials made this structure. NEP89 quenched the two films, and PET-MAD relaxed them, and then, with every mass set to 25 u, melted the middle of the stack at 5000 K, held it at 3200 K for 4.5 ps, cooled it to 1400 K in 9 ps and then to 100 K, and relaxed it. r²SCAN at 500 eV (PAW, Γ point, dipole correction) then relaxed it for up to 12 steps, towards 0.12 eV/Å. Atoms tagged 0 stayed where the potentials put them, and those tagged 2 moved as one body. The undoped stacks' and crystalline oxides' values were calculated beforehand in the DFT code, with the same PAW files. A threshold shift is the vacuum step of a blank, which is the same stack with a layer of HfO₂, less this stack's. The blank's layer has as many cations as this one. What HSE06 adds to the blank is taken from a blank with eight. No cell was tested for whether bonds still join the silica to the hafnia.", "check_against_measurements": "At this dose the method failed its check. With La, Al and Y, mean shifts from the blank were 0.165 V off, where predicting no shift gives 0.166, though the three came out in the measured order. From the stack with no layer, which wasn't the check's zero, they were 0.05 V off. The measured values were interpolated or scaled from other doses, and the other elements and quantities are unchecked at this one. Measured with Y alone, in other stacks: −0.14 V for 0.1 nm of its oxide, and −0.22 V for 0.7 nm (Zheng et al., IEEE Transactions on Electron Devices, 2022).", "limits": "There is no silicon channel, gate metal or fixed charge, and the layer was put at the interface by hand. The potentials have no explicit long-range electrostatics. PET-MAD's energies favour large dipoles more than r²SCAN's do, so it probably exaggerates differences between layers. The slab's free faces can set its gap. The melt's height is fixed by an assumed volume for each oxide, which the added thickness mostly repeats.", "note": "This is one small glass. Its step scatters from glass to glass by 0.6 to 1.2 V, depending on the layer, so only the mean of many is a prediction. A state's shares are as the DFT code divides it among the atoms, and another division would give other shares.", "zero_of_the_shifts": "The blank only adds HfO₂ to HfO₂, which should shift nothing, yet its vacuum step lies 0.21 ± 0.05 V from that of the stack with no layer, for an unknown cause. So the zero of these shifts is unsure by about that much, and those from the blank were mostly more negative than the measured ones. This layer's mean shift is negative from the blank and positive from the stack with no layer, so the calculation doesn't show which way it moves a threshold.", "threshold_shift_of_all_cells_V": {"mean": -0.165, "standard_error": 0.071, "cells": 128, "mean_from_the_stack_with_no_layer": 0.048}, "r2SCAN": {"vacuum_step_hafnia_less_silica_eV": -1.532, "slab_gap_eV": 4.537, "highest_filled_state_shares": {"O": 0.95, "Si": 0.02, "Hf": 0.0, "Y": 0.02}, "lowest_empty_state_shares": {"O": 0.4, "Si": 0.0, "Hf": 0.6, "Y": 0.0}, "threshold_shift_V": 0.615, "largest_force_left_eV_per_angstrom": 0.101, "dopants": {"Y": {"effective_coordination_number": 4.38, "oxygen_bond_angstrom": 2.221, "share_of_its_oxygens_on_Si": 0.5, "share_of_its_oxygens_on_Hf": 0.62}}, "Si_O_Si_bridges": 44, "oxygens_on_one_Si": 8, "O_O_bonds": 0}, "structure_from_the_learned_potentials": {"cell_angstrom": [10.5, 10.5, 28.0], "elements": "O Si O O O O O O Si Si O O O Si O O O Si O O Si O O O Si Si O Si Si Si Si O O O O O O Si Si O Si O Si O O O O O Si Si O O O Si O O O Si O O Si O Si O O Si Si O O O O O Hf O O O Hf O O O O O O O O O Hf O Hf O O O O O O O Hf O O O O O Hf O Hf O O O Hf O Hf Hf Hf O O O Hf O Hf Hf O O O Hf Hf O Hf O Hf O O Hf O O O Hf O Hf Hf Hf O Hf O O O Y Y Y O O O O Y O", "tags": "1100001100011111010100011011000110001000100101011100010010010101011010002121112222112222121221221112211112122222121211112112212221221111121221111111111111", "positions_angstrom": [[0.775, 4.734, 11.979], [0.714, 1.272, 9.536], [7.84, 9.416, 5.875], [8.157, 5.403, 7.665], [1.144, 0.239, 6.122], [3.814, 4.537, 5.863], [7.34, 9.164, 10.458], [6.376, 0.929, 10.042], [5.002, 1.686, 6.398], [2.759, 5.348, 6.825], [5.724, 2.92, 5.652], [5.327, 2.503, 13.15], [4.723, 9.255, 10.252], [3.928, 8.386, 11.391], [7.685, 6.801, 11.288], [6.863, 7.828, 14.079], [7.448, 3.324, 9.173], [10.121, 3.882, 11.226], [1.737, 1.59, 8.244], [2.859, 7.209, 11.177], [8.158, 5.497, 6.037], [0.932, 2.723, 5.924], [3.029, 6.828, 6.244], [9.404, 4.81, 10.048], [8.447, 8.259, 11.206], [9.995, 9.21, 8.928], [9.795, 8.421, 10.325], [3.673, 2.556, 13.45], [6.322, 9.556, 6.441], [4.019, 7.942, 6.86], [8.679, 4.283, 8.715], [5.445, 5.83, 10.149], [5.155, 7.495, 12.153], [1.177, 5.092, 6.724], [6.14, 9.698, 8.059], [0.122, 8.522, 5.879], [9.021, 3.523, 12.348], [4.744, 5.787, 8.722], [5.435, 4.437, 6.106], [9.903, 0.354, 8.977], [6.153, 6.382, 11.502], [5.652, 0.36, 5.781], [0.051, 3.935, 6.502], [2.936, 1.577, 12.437], [9.838, 3.474, 7.897], [5.265, 3.186, 10.482], [8.956, 8.503, 7.915], [1.552, 0.337, 10.597], [2.085, 0.22, 12.143], [6.145, 2.362, 9.34], [4.578, 7.365, 8.296], [5.369, 8.294, 6.028], [9.338, 4.465, 5.548], [8.454, 8.019, 14.166], [8.583, 6.984, 5.637], [2.973, 9.179, 6.769], [0.215, 2.561, 10.392], [1.333, 9.26, 6.726], [5.412, 1.902, 7.943], [3.674, 4.059, 12.546], [9.041, 8.372, 6.293], [8.823, 9.31, 15.156], [1.845, 1.586, 6.624], [7.033, 0.655, 16.91], [5.596, 4.886, 7.668], [5.236, 3.683, 12.014], [6.12, 9.868, 9.678], [3.397, 1.702, 6.215], [0.924, 0.115, 13.227], [3.217, 5.222, 8.408], [0.969, 8.95, 8.283], [6.674, 5.241, 5.408], [6.535, 7.719, 22.166], [8.926, 8.609, 12.697], [10.492, 5.98, 22.539], [1.398, 5.941, 18.568], [8.157, 9.413, 17.266], [9.533, 0.607, 17.004], [2.433, 9.477, 22.587], [5.238, 9.468, 22.536], [2.752, 4.221, 20.763], [0.032, 4.232, 20.576], [4.137, 9.428, 18.906], [6.636, 2.745, 18.185], [2.434, 5.971, 22.58], [8.008, 0.722, 20.775], [6.534, 0.72, 22.163], [7.68, 9.473, 22.592], [0.263, 4.237, 18.384], [0.039, 0.724, 20.579], [9.136, 6.572, 14.533], [10.484, 2.484, 22.53], [2.758, 0.722, 20.771], [3.208, 6.141, 14.878], [5.289, 7.714, 20.578], [8.01, 7.726, 20.782], [2.877, 9.483, 17.298], [1.453, 2.451, 18.504], [6.639, 9.463, 18.698], [5.281, 4.218, 20.57], [2.428, 2.476, 22.581], [4.146, 0.698, 16.982], [5.573, 0.779, 18.377], [9.403, 9.49, 18.942], [2.912, 2.515, 16.985], [0.04, 7.738, 20.587], [1.481, 9.504, 18.768], [8.004, 4.228, 20.77], [3.872, 5.971, 21.053], [7.675, 2.473, 22.581], [9.122, 5.976, 21.066], [1.284, 4.225, 22.159], [2.774, 5.956, 16.921], [5.287, 0.715, 20.575], [1.608, 0.574, 16.653], [5.237, 5.964, 22.531], [5.521, 7.731, 18.459], [8.898, 2.361, 15.124], [0.348, 7.697, 18.496], [8.178, 6.069, 17.159], [5.233, 2.472, 22.528], [6.895, 7.751, 16.84], [4.282, 7.797, 16.823], [1.29, 7.726, 22.169], [1.285, 0.725, 22.164], [4.092, 6.048, 18.845], [3.874, 9.472, 21.058], [7.68, 5.969, 22.59], [9.118, 2.477, 21.056], [6.654, 5.869, 18.502], [10.49, 9.484, 22.55], [3.868, 2.472, 21.052], [4.149, 2.487, 18.865], [9.415, 2.429, 18.851], [6.967, 5.176, 15.696], [8.315, 2.299, 17.072], [3.126, 2.557, 14.924], [6.53, 4.221, 22.158], [0.382, 0.713, 18.498], [9.126, 9.477, 21.07], [2.759, 7.724, 20.774], [5.351, 4.277, 18.497], [9.236, 4.275, 16.94], [9.396, 5.927, 18.942], [6.158, 4.992, 12.424], [2.33, 5.867, 12.758], [8.575, 4.41, 14.23], [10.185, 0.544, 14.854], [3.176, 9.496, 12.316], [1.728, 7.812, 16.891], [1.608, 4.231, 16.749], [4.166, 4.274, 16.905], [5.485, 6.744, 15.146], [9.42, 7.692, 17.124]]}, "structure_after_r2SCAN": {"cell_angstrom": [10.5, 10.5, 28.0], "elements": "O Si O O O O O O Si Si O O O Si O O O Si O O Si O O O Si Si O Si Si Si Si O O O O O O Si Si O Si O Si O O O O O Si Si O O O Si O O O Si O O Si O Si O O Si Si O O O O O Hf O O O Hf O O O O O O O O O Hf O Hf O O O O O O O Hf O O O O O Hf O Hf O O O Hf O Hf Hf Hf O O O Hf O Hf Hf O O O Hf Hf O Hf O Hf O O Hf O O O Hf O Hf Hf Hf O Hf O O O Y Y Y O O O O Y O", "tags": "1100001100011111010100011011000110001000100101011100010010010101011010002121112222112222121221221112211112122222121211112112212221221111121221111111111111", "positions_angstrom": [[0.617, 4.654, 12.07], [0.715, 1.256, 9.509], [7.84, 9.416, 5.875], [8.157, 5.403, 7.665], [1.144, 0.239, 6.122], [3.814, 4.537, 5.863], [7.394, 9.189, 10.448], [6.414, 0.927, 10.034], [5.002, 1.686, 6.398], [2.759, 5.348, 6.825], [5.724, 2.92, 5.652], [5.242, 2.556, 13.105], [4.772, 9.246, 10.261], [3.848, 8.359, 11.27], [7.62, 6.78, 11.152], [6.788, 7.761, 13.666], [7.448, 3.324, 9.173], [10.047, 3.82, 11.189], [1.737, 1.59, 8.244], [2.772, 7.244, 10.896], [8.158, 5.497, 6.037], [0.932, 2.723, 5.924], [3.029, 6.828, 6.244], [9.428, 4.822, 10.023], [8.462, 8.19, 11.12], [9.995, 9.21, 8.928], [9.822, 8.346, 10.271], [3.57, 2.588, 13.234], [6.322, 9.556, 6.441], [4.019, 7.942, 6.86], [8.679, 4.283, 8.715], [5.407, 5.785, 10.156], [4.955, 7.372, 12.116], [1.177, 5.092, 6.724], [6.14, 9.698, 8.059], [0.122, 8.522, 5.879], [8.834, 3.414, 12.152], [4.744, 5.787, 8.722], [5.435, 4.437, 6.106], [9.903, 0.354, 8.977], [6.104, 6.384, 11.489], [5.652, 0.36, 5.781], [0.051, 3.935, 6.502], [2.99, 1.519, 12.214], [9.838, 3.474, 7.897], [5.266, 3.17, 10.428], [8.956, 8.503, 7.915], [1.544, 0.258, 10.501], [2.079, 0.186, 12.035], [6.161, 2.349, 9.322], [4.578, 7.365, 8.296], [5.369, 8.294, 6.028], [9.338, 4.465, 5.548], [8.33, 8.007, 14.008], [8.583, 6.984, 5.637], [2.973, 9.179, 6.769], [0.232, 2.535, 10.386], [1.333, 9.26, 6.726], [5.412, 1.902, 7.943], [3.62, 4.071, 12.313], [9.041, 8.372, 6.293], [8.572, 9.398, 14.861], [1.845, 1.586, 6.624], [6.788, 0.749, 16.545], [5.596, 4.886, 7.668], [5.216, 3.698, 11.936], [6.154, 9.871, 9.672], [3.397, 1.702, 6.215], [0.905, 0.151, 13.102], [3.217, 5.222, 8.408], [0.969, 8.95, 8.283], [6.674, 5.241, 5.408], [6.326, 7.825, 21.758], [9.044, 8.428, 12.596], [10.283, 6.086, 22.132], [1.188, 6.041, 18.196], [7.927, 9.53, 16.934], [9.29, 0.715, 16.63], [2.224, 9.582, 22.179], [5.029, 9.574, 22.128], [2.543, 4.327, 20.355], [-0.176, 4.338, 20.169], [3.92, 9.536, 18.487], [6.402, 2.828, 17.835], [2.225, 6.077, 22.173], [7.799, 0.828, 20.368], [6.325, 0.825, 21.755], [7.471, 9.579, 22.185], [0.032, 4.339, 17.987], [-0.17, 0.829, 20.172], [8.907, 6.584, 14.594], [10.275, 2.59, 22.123], [2.549, 0.827, 20.364], [3.034, 6.211, 14.53], [5.08, 7.819, 20.17], [7.802, 7.832, 20.374], [2.654, 9.582, 16.884], [1.22, 2.562, 18.146], [6.416, 9.55, 18.334], [5.072, 4.324, 20.162], [2.219, 2.581, 22.174], [3.915, 0.796, 16.577], [5.324, 0.868, 17.983], [9.206, 9.64, 18.572], [2.678, 2.618, 16.66], [-0.168, 7.843, 20.179], [1.283, 9.605, 18.37], [7.796, 4.333, 20.362], [3.663, 6.076, 20.645], [7.466, 2.579, 22.174], [8.914, 6.082, 20.658], [1.075, 4.331, 21.752], [2.568, 6.046, 16.588], [5.078, 0.821, 20.167], [1.367, 0.688, 16.296], [5.028, 6.07, 22.124], [5.314, 7.826, 18.05], [8.606, 2.408, 14.779], [0.164, 7.808, 18.113], [8.008, 6.182, 16.73], [5.024, 2.577, 22.121], [6.687, 7.858, 16.42], [4.07, 7.887, 16.422], [1.081, 7.832, 21.762], [1.076, 0.831, 21.757], [3.873, 6.154, 18.442], [3.665, 9.578, 20.651], [7.471, 6.075, 22.183], [8.909, 2.582, 20.649], [6.438, 5.986, 18.085], [10.281, 9.59, 22.143], [3.66, 2.578, 20.644], [3.926, 2.584, 18.467], [9.192, 2.539, 18.463], [6.69, 5.2, 15.384], [8.061, 2.39, 16.727], [2.851, 2.653, 14.618], [6.321, 4.326, 21.75], [0.163, 0.808, 18.107], [8.918, 9.582, 20.663], [2.55, 7.83, 20.367], [5.167, 4.394, 18.088], [9.013, 4.346, 16.522], [9.184, 6.006, 18.521], [6.156, 4.985, 12.401], [2.249, 5.882, 12.504], [8.329, 4.423, 13.976], [9.936, 0.642, 14.507], [3.112, 9.425, 12.253], [1.515, 7.901, 16.494], [1.378, 4.34, 16.379], [3.938, 4.37, 16.532], [5.278, 6.803, 14.773], [9.2, 7.85, 16.82]]}, "run_times": ["melt and quench of 2 cells with the learned potential PET-MAD, 64 runs (154 atoms): 2,004 to 4,438 s each on 4 vCPUs (AMD EPYC, Intel Xeon).", "r²SCAN relaxation, 128 runs (154 atoms): 98 to 738 s each on 16 vCPUs (AMD EPYC, Intel Xeon).", "HSE06 single point, 4 runs (154 atoms): 364 to 607 s each on 16 vCPUs (AMD EPYC)."]}